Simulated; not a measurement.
{"formula": "Ta4Ni2N", "space_group": "Fd-3m", "property": "Raman spectrum", "method": {"name": "harmonic modes at Γ, from force constants by perturbation theory in r²SCAN", "program": "The DFT code, with our own scripts for the modes and their symmetries", "known_error": "In our tests on 8 metals, half of 23 measured Raman lines were met within 2.1%, but three were 13 to 15% off."}, "notes": ["The lines' areas aren't calculated.", "The k-points can move a metal's low modes far: in our tests a denser mesh raised one by half in one metal, and made a large imaginary one real in another.", "The values leave out spin–orbit coupling."], "caution": "Some of these results are doubtful; see the notes after them.", "structure": {"origin_choice": 2, "cell": {"a": 11.537}, "sites": [["Ta", "16c", 0, 0, 0], ["Ta", "48f", 0.441, 0.125, 0.125], ["Ni", "32e", 0.205, 0.205, 0.205], ["N", "16d", 0.5, 0.5, 0.5]], "relaxed_in": "r²SCAN", "starting_structure": "a calculated one from the Materials Project"}, "values": {"lines_allowed_by_symmetry": 9, "strongest_line_cm-1": null, "strongest_line_percent_of_area": null, "strongest_line_efficiency_1e-9_per_cm_per_sr": null, "total_efficiency_1e-9_per_cm_per_sr": null, "lines": [{"frequency_cm-1": 107, "symmetry": "T2g", "kinetic_energy_and_motion": "Ta 94%"}, {"frequency_cm-1": 110, "symmetry": "Eg", "kinetic_energy_and_motion": "Ta 100%"}, {"frequency_cm-1": 141, "symmetry": "T2g", "kinetic_energy_and_motion": "Ta 67%, Ni 33%"}, {"frequency_cm-1": 159, "symmetry": "A1g", "kinetic_energy_and_motion": "Ta 99%"}, {"frequency_cm-1": 195, "symmetry": "T2g", "kinetic_energy_and_motion": "Ta 94%"}, {"frequency_cm-1": 209, "symmetry": "T2g", "kinetic_energy_and_motion": "Ni 64%, Ta 36%"}, {"frequency_cm-1": 224, "symmetry": "T2g", "kinetic_energy_and_motion": "Ni 90%"}, {"frequency_cm-1": 228, "symmetry": "Eg", "kinetic_energy_and_motion": "Ni 100%"}, {"frequency_cm-1": 240, "symmetry": "A1g", "kinetic_energy_and_motion": "Ni 99%"}], "optical_modes_by_where_symmetry_allows_them": {"Raman": "2A1g + 2Eg + 5T2g", "infrared": "8T1u", "neither Raman nor infrared": "4A2u + 4Eu + 3T1g + 5T2u"}}, "ground_state": {"method": "r²SCAN", "program": "dft", "energy_above_hull_meV_per_atom": 0, "magnetic_order": "none"}, "notes_on_the_results": {"notes": ["In r²SCAN the crystal has no gap, so any laser would be in resonance.", "A separate calculation of its harmonic spectrum, by frozen waves, found no imaginary mode at its own wavevectors."]}, "run_times": {"this_property": ["r²SCAN DFPT Γ-point phonons with their ground state (28 atoms, 6×6×6 k-mesh): 91 min on 16 vCPUs (AMD EPYC)."]}}